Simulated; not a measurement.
{"formula": "GaVO4", "space_group": "C2/m", "property": "surface energy and band edges", "of": {"face": "(2 0 -1)", "termination": "O, with V at 0.49 Å and O at 1.45 Å beneath it as cut"}, "method": {"name": "r²SCAN on a slab, with HSE06 for the band edges that are marked so", "program": "dft", "known_error": "In our tests on ten faces, ionisation energies were on average 0.4 eV off in HSE06 and 0.8 in r²SCAN, and up to 1.1 and 1.7 too low (MgO), and seven faces' affinities 0.3 and 0.4 eV off on average, and up to 0.9 and 1.2; the surface energy is untested."}, "notes": ["The band edges are the crystal's own, and leave out the face's states in the gap.", "The cut isn't flat, but goes round some atoms.", "The cut breaks 14.9 V–O (2.11 to 2.41 Å) and 7.4 Ga–O (2.08 Å) bonds per nm², for the two new faces together.", "The slab is bare and stoichiometric. A learned potential (PET-OMat) chose its cut and starting positions, from which r²SCAN relaxed it, with its middle held. A reconstruction may have been missed.", "The remaining notes are on the crystal's structure and ground state.", "In our tests on thirteen oxides of pentavalent V, the gap in r²SCAN was from 13% narrower than the measured one to 30% wider, and more often wider."], "structure": {"cell": {"a": 12.028, "b": 3.615, "c": 6.548, "beta": 107.58}, "sites": [["Ga", "4i", 0.1991, 0, 0.3076], ["V", "4i", 0.0996, 0, 0.7348], ["O", "4i", 0.0488, 0, 0.3491], ["O", "4i", 0.1366, 0, 0.9978], ["O", "4i", 0.2557, 0, 0.6515], ["O", "4i", 0.3712, 0, 0.3046]], "relaxed_in": "r²SCAN", "starting_structure": "a calculated one from the Alexandria database", "slab": {"atoms": 48, "thickness_A": 20.2, "surface_cell": {"a": 3.62, "b": 7.65, "gamma": 76.3}}}, "values": {"surface_energy_J_per_m2": 0.83, "ionisation_energy_eV": 6.84, "electron_affinity_eV": 4.28, "ionisation_energy_hse06_eV": 7.55, "electron_affinity_hse06_eV": 3.84, "gap_at_face_eV": 2.34, "empty_surface_states_below_conduction_bottom_eV": 0.23, "tensile_surface_stress_averaged_over_directions_N_per_m": 4.3, "outer_atoms_move_out_from_slab_middle_A": {"O": 0.16}}, "ground_state": {"method": "r²SCAN", "program": "dft", "energy_above_hull_meV_per_atom": 24, "magnetic_order": "none"}, "notes_on_the_results": {"notes": ["The remaining notes are on the crystal's structure and ground state.", "The crystal lies 24 meV per atom above another structure of this formula, one built by analogy with a form of InVO₄, in space group Cmcm."]}, "run_times": {"this_property": ["The learned potential PET-OMat, first guess at the structure, which DFT may not use (12 atoms): 9 s on 4 vCPUs (AMD EPYC).", "The learned potential PET-OMat, screening and relaxations of candidate slabs, 3 runs (at most 128 atoms): from 53 s (1 face) to 6.6 min (14 faces) on 16 vCPUs (AMD EPYC), summing to 9.5 min.", "r²SCAN relaxation in a fixed cell, 6 runs (15 k-points, cell with vacuum): from 11 s (24 atoms, 5 steps) to 19 s (36 atoms, 6 steps) on 16 vCPUs (AMD EPYC), summing to 90 s.", "r²SCAN single point, 8 runs: from 10 s (12 atoms, 90 k-points) to 28 s (36 atoms, 8 k-points, cell with vacuum) on 4 vCPUs, summing to 2.4 min.", "r²SCAN single point, 4 runs (cell with vacuum): from 12 s (36 atoms, 36 k-points) to 19 s (48 atoms, 18 k-points) on 16 vCPUs (AMD EPYC), summing to 61 s.", "r²SCAN single point with band energies, 3 runs (cell with vacuum): from 21 s (36 atoms, 36 k-points, bands at 32 k-points) to 32 s (48 atoms, 18 k-points, bands at 32 k-points) on 16 vCPUs (AMD EPYC), summing to 74 s.", "r²SCAN single point with band energies, 2 runs (12 atoms, bands at 1 k-point): 9 s (72 k-points) and 10 s (80 k-points) on 4 vCPUs (AMD EPYC).", "HSE06 single point with band energies (12 atoms, 80 k-points, bands at 7 k-points): 17 s on 16 vCPUs (AMD EPYC).", "HSE06 single point, 3 runs (8 k-points, cell with vacuum): from 21 s (24 atoms) to 38 s (36 atoms) on 16 vCPUs (AMD EPYC), summing to 83 s.", "Together these used 4.2 vCPU-hours.", "These runs were for 3 cuts of its faces together."]}}